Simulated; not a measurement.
{"formula": "K3PO4", "space_group": "Pnma", "property": "phonon spectrum", "method": {"name": "harmonic phonons by finite displacements in r²SCAN", "program": "The DFT code for the forces and phonopy 4.13 for the interpolation, with our own scripts for the force constants and sums", "known_error": "In our tests of r²SCAN on insulators without moments, the highest optical frequency at Γ, without any longitudinal shift, was typically 1.3% from the measured one (91 crystals) and the entropy at 298 K 1.2% (62), with nine in ten within about 6 and 4%, but one soft polar mode was 30% too low."}, "notes": ["The force constants are from frozen waves at 8 distinct wavevectors, on a superlattice that is at least 11 Å across.", "The LO–TO splitting is from Born charges and ε∞ found by perturbation theory with r²SCAN.", "The optical frequencies at Γ are without the shift of the longitudinal modes.", "The sums over the modes are given whether or not the crystal survives to each temperature, and leave out anharmonicity and thermal expansion.", "An instability between the calculated wavevectors could be missed, as could a weak one to a uniform strain.", "The Debye temperature is that of a Debye spectrum with the same mean frequency, and can lie far from the usual one, which rests on the sound waves.", "The dispersion's lines are in the reciprocal axes of the conventional cell, and run from Γ up to the wave that doubles the primitive cell. A point with * is interpolated, which is least sure for the lowest branches, and can make a real mode imaginary. At ζ = 0 the longitudinal modes have their shift for that direction. Only the lowest and the highest modes are listed, and … stands for the rest.", "Wavevectors q are in the reciprocal axes of the conventional cell.", "The remaining notes are on the crystal's structure and ground state.", "The gap in r²SCAN is typically 20 to 30% too narrow, by our tests."], "values": {"has_imaginary_modes": false, "highest_frequency_cm-1": 1071, "optical_frequencies_at_gamma_cm-1": [62, 70, 76, 76, 79, 80, 94, 95, 96, 99, 100, 104, 104, 105, 105, 112, 114, 114, 118, 119, 124, 126, 127, 130, 134, 136, 136, 139, 139, 139, 140, 141, 145, 145, 148, 152, 152, 154, 157, 161, 168, 168, 169, 175, 177, 178, 180, 183, 184, 185, 186, 192, 199, 202, 203, 204, 228, 399, 402, 406, 407, 408, 411, 413, 421, 552, 552, 552, 553, 556, 557, 558, 558, 561, 562, 568, 568, 916, 917, 917, 918, 987, 991, 1000, 1004, 1007, 1009, 1018, 1020, 1028, 1031, 1047, 1050], "highest_longitudinal_frequency_at_gamma_cm-1": 1071, "frequencies_at_zone_boundary_cm-1": {"q = (1/2, 0, 0)": [43, 43, 46, 46, 66, 66, 72, 72, 86, 86, 95, 95, 101, 101, 102, 102, 104, 104, 116, 116, 118, 118, 119, 119, 124, 124, 128, 128, 140, 140, 142, 142, 145, 145, 146, 146, 147, 147, 152, 152, 158, 158, 167, 167, 167, 167, 174, 174, 177, 177, 185, 185, 189, 189, 193, 193, 202, 202, 246, 246, 403, 403, 405, 405, 411, 411, 416, 416, 552, 552, 553, 553, 557, 557, 561, 561, 564, 564, 567, 567, 917, 917, 917, 917, 997, 997, 1003, 1003, 1011, 1011, 1022, 1022, 1039, 1039, 1055, 1055], "q = (0, 0, 1/2)": [44, 44, 63, 63, 65, 65, 76, 76, 84, 84, 91, 91, 99, 99, 106, 106, 109, 109, 109, 109, 115, 115, 118, 118, 122, 122, 128, 128, 130, 130, 134, 134, 145, 145, 146, 146, 150, 150, 160, 160, 165, 165, 165, 165, 170, 170, 178, 178, 182, 182, 182, 182, 189, 189, 193, 193, 202, 202, 220, 220, 399, 399, 403, 403, 408, 408, 411, 411, 553, 553, 555, 555, 559, 559, 564, 564, 564, 564, 569, 569, 917, 917, 918, 918, 996, 996, 1002, 1002, 1011, 1011, 1024, 1024, 1031, 1031, 1054, 1054], "q = (1/2, 0, 1/2)": [45, 45, 64, 64, 74, 74, 74, 74, 83, 83, 87, 87, 91, 91, 96, 96, 110, 110, 114, 114, 118, 118, 124, 124, 126, 126, 131, 131, 138, 138, 138, 138, 140, 140, 143, 143, 149, 149, 151, 151, 161, 161, 165, 165, 168, 168, 172, 172, 182, 182, 188, 188, 193, 193, 197, 197, 202, 202, 217, 217, 403, 403, 404, 404, 407, 407, 408, 408, 554, 554, 556, 556, 558, 558, 564, 564, 566, 566, 568, 568, 918, 918, 918, 918, 997, 997, 1002, 1002, 1011, 1011, 1023, 1023, 1031, 1031, 1054, 1054], "q = (0, 1/2, 0)": [58, 58, 60, 60, 70, 70, 84, 84, 90, 90, 93, 93, 95, 95, 99, 99, 104, 104, 108, 108, 111, 111, 125, 125, 131, 131, 134, 134, 135, 135, 138, 138, 139, 139, 142, 142, 144, 144, 160, 160, 161, 161, 166, 166, 167, 167, 174, 174, 180, 180, 180, 180, 188, 188, 200, 200, 211, 211, 231, 231, 403, 403, 403, 403, 411, 411, 420, 420, 552, 552, 553, 553, 557, 557, 559, 559, 564, 564, 567, 567, 917, 917, 917, 917, 989, 989, 1001, 1001, 1006, 1006, 1010, 1010, 1057, 1057, 1062, 1062], "q = (1/2, 1/2, 0)": [62, 62, 62, 62, 69, 69, 69, 69, 91, 91, 91, 91, 101, 101, 101, 101, 111, 111, 111, 111, 123, 123, 123, 123, 130, 130, 130, 130, 136, 136, 136, 136, 142, 142, 142, 142, 148, 148, 148, 148, 162, 162, 162, 162, 166, 166, 166, 166, 177, 177, 177, 177, 197, 197, 197, 197, 224, 224, 224, 224, 405, 405, 405, 405, 414, 414, 414, 414, 553, 553, 553, 553, 559, 559, 559, 559, 565, 565, 565, 565, 917, 917, 917, 917, 996, 996, 996, 996, 1008, 1008, 1008, 1008, 1059, 1059, 1059, 1059], "q = (0, 1/2, 1/2)": [63, 63, 65, 65, 70, 70, 84, 84, 85, 85, 89, 89, 92, 92, 96, 96, 105, 105, 107, 107, 116, 116, 124, 124, 128, 128, 132, 132, 132, 132, 137, 137, 144, 144, 151, 151, 152, 152, 158, 158, 159, 159, 173, 173, 174, 174, 178, 178, 178, 178, 181, 181, 188, 188, 190, 190, 206, 206, 213, 213, 399, 399, 403, 403, 406, 406, 413, 413, 553, 553, 554, 554, 559, 559, 565, 565, 565, 565, 569, 569, 917, 917, 918, 918, 992, 992, 1004, 1004, 1006, 1006, 1019, 1019, 1034, 1034, 1061, 1061], "q = (1/2, 1/2, 1/2)": [70, 70, 70, 70, 79, 79, 79, 79, 82, 82, 82, 82, 93, 93, 93, 93, 101, 101, 101, 101, 116, 116, 116, 116, 133, 133, 133, 133, 138, 138, 138, 138, 147, 147, 147, 147, 158, 158, 158, 158, 165, 165, 165, 165, 169, 169, 169, 169, 184, 184, 184, 184, 191, 191, 191, 191, 208, 208, 208, 208, 402, 402, 402, 402, 408, 408, 408, 408, 553, 553, 553, 553, 564, 564, 564, 564, 566, 566, 566, 566, 918, 918, 918, 918, 998, 998, 998, 998, 1010, 1010, 1010, 1010, 1050, 1050, 1050, 1050]}, "dispersion_cm-1": {"(ζ, 0, 0)": {"ζ = 0": [0, 0, 0, 62, 70, 76, 77, 79, 80, 94, 95, 96, 99, 100, 104, 105, 105, 108, "…", 1028, 1031, 1047, 1050, 1058], "ζ = 1/4*": [22, 24, 37, 60, 63, 68, 70, 80, 91, 92, 93, 96, 98, 99, 102, "…", 1028, 1032, 1045, 1052, 1057], "ζ = 1/2": [43, 43, 46, 46, 66, 66, 72, 72, 86, 86, 95, 95, 101, 101, 102, 102, 104, 104, 116, 116, 118, 118, 119, 119, 124, 124, 128, 128, 140, 140, "…", 1003, 1003, 1011, 1011, 1022, 1022, 1039, 1039, 1055, 1055]}, "(0, ζ, 0)": {"ζ = 0": [0, 0, 0, 62, 70, 76, 76, 79, 80, 94, 96, 96, 99, 100, 104, 105, 105, 105, "…", 1028, 1031, 1047, 1050, 1071], "ζ = 1/4*": [32, 32, 50, 66, 72, 76, 77, 77, 81, 91, 93, 94, 99, 101, 102, "…", 1016, 1048, 1053, 1055, 1069], "ζ = 1/2": [58, 58, 60, 60, 70, 70, 84, 84, 90, 90, 93, 93, 95, 95, 99, 99, 104, 104, 108, 108, 111, 111, 125, 125, 131, 131, 133, 133, 135, 135, "…", 1001, 1001, 1006, 1006, 1010, 1010, 1057, 1057, 1062, 1062]}, "(0, 0, ζ)": {"ζ = 0": [0, 0, 0, 62, 70, 76, 76, 79, 80, 94, 95, 96, 99, 100, 104, 105, 105, 105, "…", 1028, 1029, 1047, 1050, 1064], "ζ = 1/4*": [38, 43, 53, 61, 68, 68, 69, 76, 83, 87, 87, 91, 94, 100, 102, "…", 1028, 1028, 1041, 1051, 1060], "ζ = 1/2": [44, 44, 63, 63, 65, 65, 76, 76, 84, 84, 91, 91, 99, 99, 106, 106, 109, 109, 109, 109, 115, 115, 118, 118, 122, 122, 128, 128, 130, 130, "…", 1002, 1002, 1011, 1011, 1024, 1024, 1031, 1031, 1054, 1054]}}, "density_of_states": {"bin_width_cm-1": 100, "percent_of_modes": [15, 43, 4, 0, 8, 12, 0, 0, 0, 7, 10]}, "mean_frequency_cm-1": 354, "mean_frequency_by_element_cm-1": {"K": 135, "P": 626, "O": 450}, "debye_temperature_of_the_mean_frequency_K": 680, "widest_gap_cm-1": 343, "branch_groups": [{"branches": 60, "range_cm-1": [0, 259], "kinetic_energy_percent": {"K": 60, "O": 34}}, {"branches": 8, "range_cm-1": [399, 421], "kinetic_energy_percent": {"O": 99}}, {"branches": 12, "range_cm-1": [551, 573], "kinetic_energy_percent": {"O": 77, "P": 22}}, {"branches": 4, "range_cm-1": [916, 918], "kinetic_energy_percent": {"O": 100}}, {"branches": 12, "range_cm-1": [987, 1071], "kinetic_energy_percent": {"O": 56, "P": 44}}], "zero_point_energy_meV_per_atom": 65.9, "vibrational_free_energy_meV_per_atom": {"50 K": 65, "100 K": 63, "200 K": 48, "298 K": 26, "600 K": -79, "1000 K": -273}, "vibrational_entropy_J_per_K_mol_atoms": {"50 K": 2.6, "100 K": 8.7, "200 K": 18.4, "298 K": 25.5, "600 K": 40.3, "1000 K": 52.2}, "isochoric_heat_capacity_J_per_K_mol_atoms": {"50 K": 5.7, "100 K": 11.6, "200 K": 16.5, "298 K": 19.1, "600 K": 22.7, "1000 K": 24.0}, "isochoric_specific_heat_at_298_K_J_per_g_K": 0.719, "mean_on_site_force_constant_N_per_m": {"K": 48, "P": 988, "O": 293}, "rms_displacement_along_one_axis_at_298_K_Å": {"K": 0.13, "P": 0.093, "O": 0.136}, "rms_displacement_along_one_axis_at_0_K_Å": {"K": 0.061, "P": 0.045, "O": 0.069}, "rms_displacement_by_axis_at_298_K_Å": {"K": {"a": 0.13, "b": 0.127, "c": 0.131}, "P": {"a": 0.095, "b": 0.09, "c": 0.094}, "O": {"a": 0.131, "b": 0.135, "c": 0.142}}}, "measured": ["Measured: heat capacity 164.85 J/(mol K) (298.15 K).", "Measured: heat capacity 39.34 cal/(mol K) (298 K).", "Measured: standard entropy 50.6 cal/(mol K) (298 K).", "Measured: standard entropy 211.71 J/(mol K), or 26.464 J/(K·mol of atoms) (298.15 K).", "Measured: standard entropy 211.71 J/(mol K) (298.15 K)."], "structure": {"cell": {"a": 11.17, "b": 8.066, "c": 5.95}, "sites": [["K", "4c", 0.0686, 0.25, 0.1349], ["K", "8d", 0.1438, 0.0079, 0.6955], ["P", "4c", 0.385, 0.25, 0.7837], ["O", "4c", 0.2675, 0.25, 0.9227], ["O", "4c", 0.4922, 0.25, 0.9506], ["O", "8d", 0.1096, 0.5922, 0.1359]], "relaxed_in": "r²SCAN", "starting_structure": "a calculated one from the Materials Project"}, "ground_state": {"method": "r²SCAN", "program": "dft", "energy_above_hull_meV_per_atom": 0, "magnetic_order": "none"}, "notes_on_the_results": {"notes": ["The zone's boundary is listed only where a wave doubles the cell. The softest mode there has 56% of its kinetic energy on K, 30% on O and 14% on P, and moves the atoms mostly along c."]}, "run_times": {"this_property": ["r²SCAN single point (32 atoms, 32 k-points): 34 s on 4 vCPUs (AMD EPYC).", "r²SCAN single point, 118 runs: from 8 s (32 atoms, 32 k-points) to 51 s (64 atoms, 16 k-points) on 16 vCPUs, summing to 55 min.", "r²SCAN DFPT permittivity and Born charges with their ground state (32 atoms, 16 k-points, further k-points of its own for the field's response): 24 s on 16 vCPUs (AMD EPYC).", "phonopy, phonon spectrum and thermal properties from given force constants (32 atoms): 8 s on 4 vCPUs (AMD EPYC).", "phonopy, phonon density of states from given force constants (32 atoms): 4 s on 4 vCPUs (AMD EPYC).", "phonopy, phonon dispersion from given force constants (32 atoms): 3 s on 4 vCPUs (AMD EPYC).", "Together these used 15 vCPU-hours."]}}